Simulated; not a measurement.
{"formula": "NiRh2O4", "space_group": "I4_1/amd", "property": "electronic permittivity and Born charges", "method": {"name": "HSE06 perturbation theory, with the ions held, on the structure from r²SCAN+U (U = 2.4 eV on Ni), in its magnetic order and averaged over that order's domains", "program": "dft", "known_error": "In our tests of HSE06 on 15 magnetic insulators, beside four in which it gave no value or didn't finish, the electronic permittivity was typically 6% from the measured one, and no crystal's mean error was much over 10%, except in two compounds of Eu, whose values were 20 and 51% too high."}, "notes": ["The indices and the reflectance, at normal incidence, hold well below the gap and above the vibrations, and the polarisability is by Clausius and Mossotti's relation. A single permittivity is a mean over directions, and the single index and the reflectance follow from the mean electronic permittivity. The principal indices are listed lowest first, and the birefringence is their spread.", "Tensors have x along a and y in the plane of a and b, and a Born tensor is that of the atom at its site's listed position, with a row for each direction of the field.", "The structure's stability wasn't tested in HSE06.", "The remaining notes are on the crystal's structure and ground state.", "In our tests on oxides of divalent Mn or Ni, the gap in r²SCAN with a U was mostly too narrow, by up to 1.8 eV.", "r²SCAN+U can choose the wrong magnetic order, or give one to a crystal that really has none."], "caution": "Some of these results are doubtful; see the notes after them.", "values": {"electronic_permittivity": 6.2, "refractive_index": 2.49, "principal_refractive_indices": [2.488, 2.488, 2.492], "birefringence": 0.004, "reflectance_below_the_gap": 0.182, "electronic_polarisability_Å3_per_formula_unit": 11.7, "electronic_permittivity_tensor": [[6.19, 0, 0], [0, 6.19, 0], [0, 0, 6.21]], "born_charges_e": [{"site": "Ni", "mean": 2.44, "tensor": [[2.46, 0, 0], [0, 2.46, 0], [0, 0, 2.39]]}, {"site": "Rh", "mean": 2.93, "tensor": [[2.36, 0, 0], [0, 3.52, -0.9], [0, -0.84, 2.91]]}, {"site": "O", "mean": -2.08, "tensor": [[-2.13, 0, 0], [0, -2.04, 0.1], [0, 0.06, -2.05]]}]}, "structure": {"origin_choice": 2, "cell": {"a": 6.007, "c": 8.57}, "sites": [["Ni", "4a", 0, 0.75, 0.125], ["Rh", "8d", 0, 0, 0.5], ["O", "16h", 0, 0.0185, 0.2613]], "relaxed_in": "r²SCAN+U (U = 2.4 eV on Ni)", "starting_structure": "a calculated one from the Materials Project"}, "ground_state": {"method": "r²SCAN+U", "program": "dft", "energy_above_hull_meV_per_atom": 50, "magnetic_order": "antiferromagnetic"}, "notes_on_the_results": {"notes": ["Where the gap without exact exchange is narrow or closed, as it is here, HSE06's electronic permittivity can be far off.", "The remaining notes are on the crystal's structure and ground state.", "The crystal's structure is within 0.1 Å of space group Fd-3m.", "In its magnetic order, a distortion strains the crystal by up to 2.3% and shifts atoms by up to 0.04 Å, which is averaged out in the structure that is given."]}, "run_times": {"this_property": ["HSE06 single point (28 atoms, 30 k-points, spin-polarised): 1.7 min on 16 vCPUs (AMD EPYC).", "HSE06 DFPT permittivity and Born charges with their ground state (28 atoms, 30 k-points, spin-polarised): 1.8 h on 32 vCPUs (AMD EPYC).", "Together these used 58 vCPU-hours."]}}